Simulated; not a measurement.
{"series": "Ti(CH3CH(CH2)CH3)CpCl2* → Ti(CH3C(CH2)CH3)CpCl2* + H* (CH3CH(CH2)CH3 is isobutyl, C4H9) (Cp is cyclopentadienyl, C5H5), on the clean faces of conductors", "what_changes": "the face", "about": "These values are gathered from the members' own records, and the series may have further members that aren't given here. A pair of members is compared in the methods that have both. The methods disagree on it if two put it in opposite orders, each by more than any stated margin, and it's otherwise too close to tell if one is within that margin. Signs are counted likewise. A percentage is null where the mean size is within the margin. Agreement between methods doesn't show that they're right.", "quantities": [{"quantity": "the reaction's energy, in eV", "methods_and_checks": ["Plane-wave PAW DFT. rev-vdW-DF2 made the structures and vibrations, from starts that learned potentials proposed, and r²SCAN+rVV10, optB88-vdW and RPBE are single points on those structures. optB88-vdW is close kin to rev-vdW-DF2, so their agreement shows little, and RPBE has no dispersion, so it binds large fragments too weakly. A star marks what is adsorbed. Each fragment is alone in its cell on a clean face, where a film that grows is crowded and rough. Energies are electronic, with no zero-point energy unless they say so. Against 9 binding energies of H, O and small molecules on Ru, Rh and Ir, derived from measurements, the mean absolute error was 0.33 eV (29% of the mean size) in rev-vdW-DF2, 0.49 (43%) in r²SCAN+rVV10, 0.33 (29%) in optB88-vdW and 0.29 (25%) in RPBE. In rev-vdW-DF2, all of them were too strong. RPBE's error is mostly that of NH₃ and two alkanes, which it binds too weakly or not at all. In rev-vdW-DF2, 7 differences between them of over 0.2 eV (0.61 on average) were 25% off, and 100% had the right sign. So rev-vdW-DF2 missed our pass mark (0.2 eV and 25%, with differences under 50% off and 85% right in sign). Trends between faces are barely tested. No measured case had a halogen, a precursor or a large ligand, or was on Mo or a compound. In all 26 whole reactions that were checked against tabulated enthalpies (of metal halides, carbonyls and RuO₄), all four methods put the way from the gaseous precursor to the film too far uphill, by a mean 1.6 to 1.9 eV a molecule (47% to 57% of the mean size). Their spread doesn't show this error, and how it's shared among the steps is unknown."], "members": [{"member": "Al₃Ti(110)", "note": "Ti(CH3CH(CH2)CH3)CpCl2* has a ring that lies on the slab, and holds its Ti by only one carbon, so it's well on the way to splitting.", "r²SCAN+rVV10": 0.49, "RPBE": 0.71}, {"member": "γ-TiAl(110)", "rev-vdW-DF2": 0.25, "r²SCAN+rVV10": 0.18, "optB88-vdW": 0.19, "RPBE": -0.1}]}, {"quantity": "the barrier, as the rise from the reactants to the highest of them, the top and the products, in eV", "methods_and_checks": ["Plane-wave PAW DFT. rev-vdW-DF2 made the structures and vibrations, from starts that learned potentials proposed, and r²SCAN+rVV10, optB88-vdW and RPBE are single points on those structures. optB88-vdW is close kin to rev-vdW-DF2, so their agreement shows little, and RPBE has no dispersion, so it binds large fragments too weakly. A star marks what is adsorbed. Each fragment is alone in its cell on a clean face, where a film that grows is crowded and rough. Energies are electronic, with no zero-point energy unless they say so. Against 15 barriers of small molecules on Ru, Rh, Ir and NiAl, derived from measurements (three are those of functionals that match molecular beams, one of them RPBE), the mean absolute error was 0.41 eV (46% of the mean size) in rev-vdW-DF2, 0.50 (55%) in r²SCAN+rVV10, 0.35 (39%) in optB88-vdW and 0.16 (18%) in RPBE. On average rev-vdW-DF2 put the 7 from the gas 0.56 eV (77%) too low, the 5 splittings on the surface 0.29 eV (31%) too low and the 3 recombinations 0.28 eV (22%) too high. In rev-vdW-DF2, 29 differences between them of over 0.2 eV (0.87 on average) were 58% off, and 86% had the right sign. So rev-vdW-DF2 missed our pass mark (0.2 eV and 25%, with differences under 50% off and 85% right in sign). RPBE met it. Trends between faces are barely tested. No measured case had a halogen, a precursor or a large ligand, or was on Mo or a silicide. In all 26 whole reactions that were checked against tabulated enthalpies (of metal halides, carbonyls and RuO₄), all four methods put the way from the gaseous precursor to the film too far uphill, by a mean 1.6 to 1.9 eV a molecule (47% to 57% of the mean size). Their spread doesn't show this error, and how it's shared among the steps is unknown."], "members": [{"member": "Al₃Ti(110)", "note": "Ti(CH3CH(CH2)CH3)CpCl2* has a ring that lies on the slab, and holds its Ti by only one carbon, so it's well on the way to splitting. ", "r²SCAN+rVV10": 0.74, "optB88-vdW": 0.66, "RPBE": 0.71}, {"member": "γ-TiAl(110)", "note": "Further bonds part past its top. The top has a moment, but r²SCAN+rVV10 would make the whole slab a magnet. So that method ran without spin, and its energy includes rev-vdW-DF2's change with spin, of 0.00 eV. The top has a moment in RPBE that differs from rev-vdW-DF2's by over 2 μB, so that energy may include the slab's own magnetism. ", "rev-vdW-DF2": 0.67, "r²SCAN+rVV10": 0.7, "optB88-vdW": 0.68, "RPBE": 0.68}]}]}